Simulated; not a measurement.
{"formula": "MnCl2", "space_group": "R-3m", "property": "quasiparticle band gap", "method": {"name": "G₀W₀ from r²SCAN, without phonons or spin–orbit coupling, but for the values that name the coupling", "program": "VASP 6.6.1", "known_error": "In our tests on 16 magnetic insulators of 3d metals, G₀W₀ from r²SCAN missed the measured gap, mostly an optical one, by 0.35 eV on average and by 1.1 at worst, and was usually too narrow."}, "notes": ["The d orbitals of Mn are filled as in the ground state, but neither r²SCAN nor G₀W₀ has a U.", "Whether the gap is direct is judged in the zone of the magnetic cell, which is twice as large as the crystal's primitive cell and folds its bands.", "Excitations within a partly filled d shell can absorb light far below this gap.", "VASP gives the quasiparticle levels, in the ground state's magnetic order, and our own scripts extrapolate them in k-points and basis and interpolate them between k-points.", "The remaining notes are on the crystal's structure and ground state.", "r²SCAN+U+rVV10 can choose the wrong magnetic order, or give one to a crystal that really has none."], "structure": {"cell": {"a": 3.692, "c": 17.423}, "sites": [["Mn", "3a", 0, 0, 0], ["Cl", "6c", 0, 0, 0.2536]], "relaxed_in": "r²SCAN+U+rVV10 (U = 1.7 eV on Mn)", "starting_structure": "a calculated one from the Materials Project"}, "values": {"band_gap_eV": 6.02, "gap_type": "indirect", "least_direct_gap_eV": 6.13, "numerical_error_eV": 0.09, "band_gap_with_spin_orbit_eV": 5.99, "band_gap_in_r²SCAN_eV": 2.94, "quasiparticle_weight_at_valence_top": 0.78, "quasiparticle_weight_at_conduction_bottom": 0.77}, "ground_state": {"method": "r²SCAN+U+rVV10", "program": "our DFT code", "energy_above_hull_meV_per_atom": 0, "band_gap_eV": 3.92, "magnetic_order": "antiferromagnetic"}, "notes_on_the_results": {"notes": ["By their charge within the atoms' spheres, the states at the top are 48% Mn d and 39% Cl p, and those at the bottom 65% Mn d. In these runs r²SCAN's own gap is 2.94 eV. The electrons' permittivity ε∞, in the RPA on r²SCAN's orbitals, is 3.0 on the finest mesh. The quasiparticles' weights Z are 0.78 at the top and 0.77 at the bottom.", "Convergence: meshes of 16 and 32 k-points, with the screening and the empty bands cut off at 100 eV, put the two edge states 6.25 eV apart. Extrapolating the mesh changes that by +0.01 eV, and extrapolating the basis by −0.25 eV. These steps are numerical, and only their sum is G₀W₀'s gap. The basis's effect was found on a coarse mesh, with cutoffs of up to 390 eV, and carried to these states by a fit on their orbitals. The gap's numerical error is about ±0.09 eV, mostly from the basis.", "With spin–orbit coupling and the spins along c, the gap is 5.99 eV. The shifts are those of like states in self-consistent r²SCAN+U, at the edges' k-points and others near them in energy. That run has a U of 4 eV, starts from the collinear filling of the d orbitals, and tries no other."]}, "run_times": {"this_property": ["Our DFT code, r²SCAN+U+rVV10 single point with band energies (6 atoms, 392 k-points, bands at 2 k-points, spin-polarised): 19 s on 4 vCPUs (Intel Xeon)."]}}